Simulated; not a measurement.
{"formula": "YPS", "space_group": "Pnma", "property": "point defect", "of": {"defect": "Cl on S's site", "site": ["S", "4c", 0.4867, 0.25, 0.6888]}, "method": {"name": "HSE06 supercell at one k-point, with the atoms held where r²SCAN left them after a search in PBEsol, and corrected for its size", "program": "VASP 6.6.1, with our DFT code for the band gap and the permittivities, and pydefect 0.10.1 for the correction"}, "notes": ["Only the nearest neighbours are listed, so longer bonds may be left out.", "A shallow level's depth isn't the hybrid's own, since the model takes its mass and permittivity from the study in r²SCAN."], "caution": "Some of these results are doubtful; see the notes after them.", "structure": {"cell": {"a": 5.378, "b": 5.335, "c": 16.744}, "sites": [["Y", "4c", 0.0124, 0.25, 0.147], ["Y", "4c", 0.4855, 0.25, 0.8619], ["P", "8d", 0.2043, 0.5386, 0.9972], ["S", "4c", 0.0089, 0.25, 0.3162], ["S", "4c", 0.4867, 0.25, 0.6888]], "relaxed_in": "r²SCAN", "starting_structure": "a calculated one from the Materials Project"}, "values": {"host_band_gap_eV": 0.9, "stable_charges": [1, 0], "transition_levels": [{"charges": "+1/0", "above_valence_band_eV": 0.89, "below_conduction_band_eV": 0.01, "kind": "shallow donor"}]}, "ground_state": {"method": "r²SCAN", "program": "our DFT code", "energy_above_hull_meV_per_atom": 0, "magnetic_order": "none"}, "notes_on_the_results": {"notes": ["Charges from +1 to −1 were calculated, in a supercell of 96 atoms whose images lie 10.8 Å apart. There, at one mean-value k-point, away from Γ, VASP relaxed twelve defect structures with PBEsol, and then, with r²SCAN, the best at each charge that the defect held. A relaxation stops, often at its first step in the second functional, once it is predicted to gain under 4 meV more in the first or 8 meV in the second, and that gain is counted. One that runs out of steps may have up to 50 meV left. The size correction (after Kumagai and Oba) uses a static permittivity of 15.5 to 19.5 by axis, from our DFT code's perturbation theory with r²SCAN. That functional gives this crystal a direct gap of only 0.55 eV, so the permittivity is a rough one, from a coarse k-mesh that avoids the points of high symmetry. Of two sites it is on the one that is lowest at a charge of +1, by 0.06 eV in PBEsol. Its other charges were started only there, and on another site its levels may differ.", "VASP then ran HSE06 on two of the defect's structures and on the perfect cell, with the atoms held. Those are the states that were stable in r²SCAN or might become so, and the hybrid hasn't tested any other charge. The valence-band top is the perfect cell's highest level, moved by r²SCAN's step from its k-point to the true top, and the gap of 0.9 eV is HSE06's by our DFT code.", "As the Fermi level rises through the gap, the defect's charge goes from +1 to 0. (+1/0) is shallow: no deeper state of its electron was found, and a hydrogen-like model with a calculated band mass of 0.34 free-electron masses binds it by roughly 0.015 eV. No negative state was found to be stable in the gap.", "Counting from the valence-band top, the study from r²SCAN's energies, in the same gap, has (+1/0) shallow, about 0.015 eV from the conduction-band bottom by a hydrogen-like model.", "At a charge of +1, it has 5 Y at 2.83 to 3.06 Å and 4 S at 3.36 to 3.39 Å, where S had 5 Y at 2.76 to 2.90 Å and 4 S at 3.38 to 3.42 Å.", "In HSE06 some of the charge is in a band at a charge of 0, so that state is left out.", "At a charge of −1 the extra electrons spread widely from each of the search's usual starting structures that settled in PBEsol, whose conduction band lies too low. So four distorted starting structures were relaxed again at a k-point where that band lies 0.31 eV higher. The lowest structure that kept those electrons localised was relaxed in r²SCAN at the usual k-point, and kept them there too.", "These further numbers aren't settled. A state at a charge of 0 isn't counted, since some of the charge is in a band. If it is counted, then by HSE06's own states, at +1 and 0, (+1/0) lies 0.37 eV inside the conduction band. The energy of so spread an electron depends on the cell. At its one k-point, the perfect crystal's lowest empty level lies 0.62 eV above the conduction-band bottom, and the electron gains up to 0.07 eV by exchange with itself.", "The remaining notes are on the crystal's structure and ground state.", "At its size, the gap in r²SCAN is typically 20 to 40% too narrow, by our tests, and can be under half the real one."], "on_the_method": {"known_error": "Twenty donors' levels were 0.13 eV from measured ones on average, but the eight deeper than 0.1 eV were 0.3 off and the worst 1.2."}}, "run_times": {"this_property": ["Our DFT code, r²SCAN single point (24 atoms, 18 k-points): 8 s on 4 vCPUs (AMD EPYC 9R45).", "Our DFT code, HSE06 single point with band energies (24 atoms, 36 k-points, bands at 3 k-points): 4.9 min on 32 vCPUs (Intel Xeon).", "Our DFT code, r²SCAN single point with band energies (24 atoms, 36 k-points, bands at 4 k-points): 21 s on 4 vCPUs (Intel Xeon).", "Our DFT code, r²SCAN DFPT permittivity and Born charges with their ground state (24 atoms, 18 k-points): 3.3 min on 16 vCPUs (Intel Xeon).", "Our DFT code, r²SCAN DFPT Γ-point phonons with their ground state (24 atoms, 18 k-points): 28 min on 16 vCPUs (Intel Xeon).", "pydefect, finite-size charge corrections, 19 runs: 2 to 5 s each on 4 vCPUs (AMD EPYC), summing to 62 s.", "Its runs, timed or not, include those on the perfect crystal, and the semilocal search for the defect's structures."]}}